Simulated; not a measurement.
{"material": "amorphous Nb₀.₆Si₀.₄O₁.₉₇N₀.₂₂ on GaN", "family": "amorphous insulators on GaN and silicon carbide", "design": {"channel": "GaN", "host": "Nb", "guest": "Si", "share": 0.4, "nitrogen": 0.1}, "what": "one cell of amorphous Nb₀.₆Si₀.₄O₁.₉₇N₀.₂₂", "formula": "Nb19N7O63Si13", "method": "Quenched from the melt with the learned potential PET-MAD, which also gave the vibrations, and relaxed with its cell in r²SCAN (our DFT code). The gap with vibrations is from one snapshot, so its difference from the gap at rest is noisy. A gap is at Γ. It passes over one filled level for every 20 anions, and up to as many empty ones that are spread over fewer than ten atoms. The optical permittivity is from r²SCAN in VASP.", "check_against_measurements": {"summary": "Barriers for holes were compared with 18 photoemission values from three groups, mostly of simple oxides on GaN. A change of insulator within one group's values was 0.63 eV off, against 1.03 eV for predicting no change, but among the metal oxides alone it was hardly better than predicting no change. Barriers for electrons failed the same check (1.6 eV off, no better than no change), and oxynitrides, the interface's own dipole and the other properties are unchecked.", "properties": {"barrier for holes": {"bar": "missed, with an error in a change of 0.63 eV, where 0.5 was allowed and predicting no change gives 1.03", "least_change_taken_as_resolved": "0.65 eV"}}, "failed": {"barrier for electrons": "an error in a change of 1.63 eV, against a bar of 0.50 and 1.60 for predicting no change"}}, "known_limit": "Against 12 measured cases on GaN and SiC, ten of this method's conduction edges were within about 0.8 eV, as often high as low. MgO's was about 3 eV too low, and that of an oxide of Al and Ti 1.5 eV too high. So a change in the barrier for electrons between insulators was no better than predicting none.", "caveats": ["By our own rule, a cell is partly crystallised if its cations' strongest Bragg peak is over half a perfect crystal's. Glassy ones have 0.15 to 0.4 of it, and some lie between.", "The hybrid's gaps of these glasses can miss those of real films by about 2 eV either way. Silica's is 9.9 eV against a measured 8.9 (Afanas'ev and Stesmans, 2000), and MgO's barriers on GaN are 2.3 eV for holes and 0.1 for electrons, against a measured 1.2 and 2.8 (Supardan and colleagues, 2019)."], "quench_ps": 13.8, "partly_crystallised": false, "gap_ev": {"r2scan": 3.277, "hse06": 4.21, "dielectric_dependent_pbe0": 5.413, "dielectric_dependent_pbe0_with_vibrations": 5.355}, "cations": {"Nb": {"anions_around": 5.105, "median_bond_angstrom": 1.934}, "Si": {"anions_around": 4.0, "median_bond_angstrom": 1.627}}, "largest_force_left_ev_angstrom": 0.042, "structure_from_learned_potential": {"lattice_angstrom": [[11.866, 0.0, 0.0], [0.0, 11.866, 0.0], [0.0, 0.0, 11.866]], "sites_fractional": [["O", 0.5557, 0.017, 0.7488], ["O", 0.8672, 0.1858, 0.1987], ["O", 0.2056, 0.7537, 0.1328], ["O", 0.0703, 0.2496, 0.6178], ["Nb", 0.9583, 0.3548, 0.6946], ["Si", 0.6325, 0.5031, 0.9933], ["N", 0.8824, 0.6218, 0.6523], ["Si", 0.292, 0.9666, 0.5945], ["O", 0.8477, 0.5986, 0.8685], ["O", 0.9308, 0.2301, 0.7918], ["Nb", 0.6968, 0.1134, 0.238], ["O", 0.4085, 0.1408, 0.3495], ["Si", 0.9884, 0.581, 0.3058], ["O", 0.1975, 0.9923, 0.0315], ["O", 0.2234, 0.4395, 0.9216], ["Nb", 0.4469, 0.5177, 0.2119], ["Nb", 0.6935, 0.1018, 0.7164], ["Nb", 0.0844, 0.1176, 0.5351], ["N", 0.3143, 0.9526, 0.2615], ["Nb", 0.9761, 0.693, 0.7906], ["O", 0.5305, 0.54, 0.0809], ["O", 0.7475, 0.5416, 0.0545], ["O", 0.3387, 0.626, 0.2491], ["Nb", 0.1703, 0.9047, 0.1651], ["O", 0.48, 0.2264, 0.9565], ["O", 0.6411, 0.3692, 0.9779], ["O", 0.1197, 0.8849, 0.3187], ["O", 0.2338, 0.554, 0.6142], ["N", 0.7836, 0.7789, 0.074], ["N", 0.2589, 0.2134, 0.0223], ["O", 0.0381, 0.1602, 0.9924], ["N", 0.9554, 0.0274, 0.5419], ["O", 0.9816, 0.7223, 0.9504], ["Nb", 0.5237, 0.6483, 0.7411], ["N", 0.6935, 0.1943, 0.3675], ["O", 0.6142, 0.5634, 0.874], ["O", 0.1846, 0.0393, 0.6338], ["O", 0.117, 0.6298, 0.3042], ["O", 0.1854, 0.0722, 0.4165], ["N", 0.1056, 0.1015, 0.1927], ["Si", 0.1531, 0.1216, 0.0556], ["Si", 0.4258, 0.0463, 0.2511], ["Nb", 0.2831, 0.4038, 0.5577], ["Nb", 0.0126, 0.2216, 0.2248], ["O", 0.3951, 0.0464, 0.5556], ["O", 0.8261, 0.0294, 0.7619], ["O", 0.5616, 0.0186, 0.256], ["Si", 0.2266, 0.9476, 0.3764], ["O", 0.3609, 0.3938, 0.1682], ["Nb", 0.9501, 0.0928, 0.8755], ["Si", 0.6526, 0.2509, 0.4904], ["O", 0.0523, 0.0094, 0.8192], ["O", 0.1281, 0.6598, 0.7829], ["O", 0.7128, 0.9874, 0.5962], ["O", 0.335, 0.8978, 0.7046], ["O", 0.7211, 0.2141, 0.6079], ["O", 0.7133, 0.6136, 0.4948], ["O", 0.9349, 0.6128, 0.184], ["Si", 0.0272, 0.3763, 0.4346], ["Nb", 0.5754, 0.5257, 0.5083], ["O", 0.9397, 0.3989, 0.5349], ["O", 0.5258, 0.2134, 0.5256], ["O", 0.2792, 0.3763, 0.7123], ["Nb", 0.8595, 0.9288, 0.6148], ["O", 0.1914, 0.5329, 0.1194], ["O", 0.1563, 0.4127, 0.4565], ["O", 0.5392, 0.5218, 0.3346], ["O", 0.7896, 0.978, 0.2346], ["Nb", 0.8647, 0.6525, 0.0444], ["O", 0.6541, 0.18, 0.0926], ["O", 0.6528, 0.3884, 0.4875], ["O", 0.0551, 0.4511, 0.759], ["O", 0.2662, 0.882, 0.4907], ["O", 0.922, 0.6306, 0.4132], ["O", 0.808, 0.4084, 0.7272], ["O", 0.0096, 0.8838, 0.1305], ["Si", 0.4073, 0.1623, 0.4833], ["O", 0.8413, 0.801, 0.5204], ["O", 0.6045, 0.5058, 0.673], ["Nb", 0.2318, 0.5275, 0.7685], ["O", 0.6725, 0.1811, 0.859], ["Si", 0.616, 0.2362, 0.9736], ["O", 0.0277, 0.2424, 0.3922], ["O", 0.9871, 0.4433, 0.3204], ["O", 0.851, 0.0108, 0.9853], ["O", 0.3892, 0.0304, 0.9232], ["O", 0.4926, 0.7902, 0.8393], ["Si", 0.3838, 0.1444, 0.0061], ["Nb", 0.8595, 0.9152, 0.1074], ["Si", 0.2075, 0.6364, 0.2029], ["Nb", 0.7584, 0.56, 0.7397], ["O", 0.4899, 0.6574, 0.5901], ["Nb", 0.2236, 0.3817, 0.0625], ["O", 0.3741, 0.589, 0.7983], ["O", 0.307, 0.2468, 0.5168], ["O", 0.9416, 0.8308, 0.7292], ["O", 0.6715, 0.706, 0.7254], ["O", 0.4185, 0.1017, 0.1281], ["Nb", 0.4434, 0.9329, 0.8117], ["O", 0.4243, 0.4543, 0.5119], ["Si", 0.8411, 0.664, 0.5179], ["O", 0.0863, 0.3344, 0.1282]]}, "structure_after_r2scan": {"lattice_angstrom": [[11.761, -0.128, 0.116], [-0.128, 12.001, 0.057], [0.116, 0.057, 11.762]], "sites_fractional": [["O", 0.5497, 0.0194, 0.7521], ["O", 0.8619, 0.1833, 0.2002], ["O", 0.2109, 0.7561, 0.1296], ["O", 0.08, 0.26, 0.6138], ["Nb", 0.9612, 0.353, 0.697], ["Si", 0.6359, 0.4996, 0.9883], ["N", 0.8878, 0.6278, 0.6424], ["Si", 0.2832, 0.9691, 0.6059], ["O", 0.8489, 0.6081, 0.8604], ["O", 0.9318, 0.2227, 0.7862], ["Nb", 0.6958, 0.1139, 0.2384], ["O", 0.4118, 0.1368, 0.3587], ["Si", 0.9919, 0.5826, 0.2983], ["O", 0.191, 0.9918, 0.0347], ["O", 0.2306, 0.4349, 0.921], ["Nb", 0.4492, 0.515, 0.2112], ["Nb", 0.693, 0.0997, 0.7148], ["Nb", 0.0867, 0.1251, 0.5364], ["N", 0.312, 0.9523, 0.2667], ["Nb", 0.9778, 0.7027, 0.7834], ["O", 0.5325, 0.5355, 0.0768], ["O", 0.7522, 0.5383, 0.0473], ["O", 0.3464, 0.6276, 0.2433], ["Nb", 0.1672, 0.9015, 0.1682], ["O", 0.4814, 0.2225, 0.9537], ["O", 0.6426, 0.3675, 0.9727], ["O", 0.1161, 0.8818, 0.3245], ["O", 0.2326, 0.5478, 0.6097], ["N", 0.7809, 0.7736, 0.0822], ["N", 0.2576, 0.2108, 0.0205], ["O", 0.0328, 0.1586, 0.9949], ["N", 0.952, 0.0382, 0.5429], ["O", 0.9795, 0.7348, 0.9432], ["Nb", 0.5275, 0.6472, 0.7402], ["N", 0.6864, 0.1932, 0.3686], ["O", 0.6155, 0.5624, 0.8697], ["O", 0.176, 0.0436, 0.6405], ["O", 0.1231, 0.6285, 0.2985], ["O", 0.1816, 0.0713, 0.4172], ["N", 0.1008, 0.1033, 0.1959], ["Si", 0.1487, 0.1202, 0.0565], ["Si", 0.4247, 0.0471, 0.2562], ["Nb", 0.2819, 0.3989, 0.556], ["Nb", 0.0091, 0.2217, 0.2246], ["O", 0.3906, 0.0469, 0.5667], ["O", 0.8222, 0.0239, 0.7622], ["O", 0.5592, 0.0166, 0.2541], ["Si", 0.2219, 0.9465, 0.3825], ["O", 0.3617, 0.3906, 0.1723], ["Nb", 0.9438, 0.0887, 0.8789], ["Si", 0.6515, 0.2516, 0.4933], ["O", 0.0463, 0.0031, 0.83], ["O", 0.1264, 0.6571, 0.7768], ["O", 0.7083, 0.9887, 0.5951], ["O", 0.3228, 0.9022, 0.7186], ["O", 0.7255, 0.2143, 0.6069], ["O", 0.7172, 0.6141, 0.4922], ["O", 0.9429, 0.6104, 0.1738], ["Si", 0.0301, 0.3793, 0.4316], ["Nb", 0.5785, 0.524, 0.5046], ["O", 0.9457, 0.4024, 0.5373], ["O", 0.524, 0.2145, 0.5369], ["O", 0.2797, 0.3767, 0.7132], ["Nb", 0.8567, 0.9308, 0.6094], ["O", 0.2009, 0.5335, 0.1123], ["O", 0.163, 0.4123, 0.4453], ["O", 0.5438, 0.5199, 0.3324], ["O", 0.7844, 0.9765, 0.2408], ["Nb", 0.8658, 0.6549, 0.0394], ["O", 0.6537, 0.1807, 0.0923], ["O", 0.6545, 0.3875, 0.4877], ["O", 0.0589, 0.4449, 0.7661], ["O", 0.2567, 0.8859, 0.5015], ["O", 0.9236, 0.6392, 0.4016], ["O", 0.8134, 0.4136, 0.7324], ["O", 0.0052, 0.879, 0.1387], ["Si", 0.4066, 0.1606, 0.4923], ["O", 0.8397, 0.8071, 0.5104], ["O", 0.6088, 0.5064, 0.6717], ["Nb", 0.2305, 0.5248, 0.7661], ["O", 0.6788, 0.1789, 0.8597], ["Si", 0.6179, 0.235, 0.9719], ["O", 0.0254, 0.2463, 0.3912], ["O", 0.9863, 0.4475, 0.3199], ["O", 0.8438, 0.006, 0.9919], ["O", 0.3919, 0.0232, 0.9384], ["O", 0.4919, 0.7897, 0.836], ["Si", 0.3835, 0.1429, 0.0105], ["Nb", 0.8545, 0.9113, 0.1157], ["Si", 0.2156, 0.6364, 0.1955], ["Nb", 0.7627, 0.5623, 0.7304], ["O", 0.4947, 0.6504, 0.5861], ["Nb", 0.228, 0.3791, 0.063], ["O", 0.3726, 0.5904, 0.7962], ["O", 0.3027, 0.242, 0.5205], ["O", 0.9474, 0.8378, 0.7153], ["O", 0.6746, 0.7086, 0.7212], ["O", 0.4139, 0.1129, 0.1379], ["Nb", 0.4395, 0.9306, 0.8197], ["O", 0.4261, 0.4479, 0.5113], ["Si", 0.8446, 0.6717, 0.5094], ["O", 0.0869, 0.334, 0.1282]]}, "run_times": ["r²SCAN and HSE06 on the channel's crystal in our DFT code (4 atoms): 11 s on 16 vCPUs (Intel Xeon).", "melt, quench and vibrations of the glass with PET-MAD, 6 runs (102 atoms): 2,163 to 2,194 s each on 4 vCPUs (AMD EPYC).", "r²SCAN relaxation of the glass in our DFT code, 6 runs (102 atoms): 288 to 821 s each on 16 vCPUs (Intel Xeon).", "levels of the glass in our DFT code, once with HSE06 and twice with dielectric-dependent PBE0, 6 runs (102 atoms): 334 to 805 s each on 16 vCPUs (Intel Xeon).", "melt and quench of the insulator on the channel with PET-MAD, 10 runs (288 atoms): 973 to 1,496 s each on 16 vCPUs (AMD EPYC, Intel Xeon).", "r²SCAN relaxation of the stack in our DFT code, 10 runs (378 atoms): 355 to 1,874 s each on 16 vCPUs (Intel Xeon)."]}